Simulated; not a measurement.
{"formula": "LaMn2O5", "space_group": "Pbam", "property": "relaxed structure and formation energy", "method": {"name": "r²SCAN+U (U = 1.7 eV on Mn)", "program": "dft", "known_error": "On oxides and halides with a U in our tests, it missed measured formation enthalpies by 0.03 eV per atom and volumes by 1% on average. Its competing phases and elements may have used any of our builds. Put on one zero, their energies agreed within 0.13 meV per atom in nine of ten, but about one magnetic run in fifty ended in another state."}, "notes": ["A learned potential took the relaxation's first steps, and DFT finished it. No distortion of lower symmetry was looked for, except any that an order of spins or orbitals brings, so the crystal may be unstable against one.", "The hull is built from a list of measured and predicted phases of these elements, in the same method. Most of those were relaxed by a learned potential and then loosely by DFT, which in a few left the potential's cell as it was.", "The energies of the metals with a U, and of O₂, F₂ and Cl₂, each have a shift that is fitted to measured formation enthalpies.", "A label such as Mn1 counts that element's sites, in the structure's order.", "The formation energy is relative to double hcp La, Mn's fitted energy and O₂'s fitted energy.", "Our list of phases has no other structure of this formula, so none was compared.", "Its gap is called direct or indirect in the zone of the magnetic cell, which is twice as large as the crystal's primitive cell and folds its bands.", "In our tests on oxides, the gap in r²SCAN with a U missed measured ones by 0.5 eV on average, and was about as often too wide as too narrow.", "r²SCAN+U can choose the wrong magnetic order, or give one to a crystal that really has none."], "caution": "Some of these results are doubtful; see the notes after them.", "values": {"formation_energy_eV_per_atom": -2.632, "energy_above_hull_meV_per_atom": 0, "band_gap_eV": 1.9, "gap_is_direct": false, "least_direct_gap_eV": 1.93, "density_g_per_cm3": 5.67, "volume_Å3_per_atom": 12.04, "magnetic_order": "antiferromagnetic", "kind_of_order_is_decided_in_this_method": true, "net_moment_μB_per_formula_unit": 0.0, "dimensions_of_bonding": 3, "is_polar": false, "nearest_neighbours_Å": {"Mn–O": 1.88, "La–O": 2.41}, "neighbours": {"La": "8 O at 2.41 to 2.58 Å", "Mn1": "6 O (2 at 1.88, 2 at 1.93 and 2 at 1.95 Å) [MnO₆ octahedron, angles 80 to 97°]", "Mn2": "5 O (2 at 1.91, 2 at 1.93 and 1 at 2.15 Å) [MnO₅ square pyramid]", "O1 and O2": "2 Mn at 1.93 to 1.95 Å (99 to 100° apart) and 2 La at 2.41 to 2.49 Å", "O3": "3 Mn (2 at 1.88 and 1 at 2.15 Å, the nearest two 95° apart)", "O4": "2 Mn at 1.91 and 1.93 Å (126° apart) and 2 La at 2.48 and 2.58 Å"}, "shortest_distances_of_other_pairs_Å": {"Mn–Mn": 2.76, "La–Mn": 3.4, "La–La": 3.77}, "lowest_mixture_of_other_formulas": [{"formula": "La8Mn9O27", "space_group": "C2/c", "share_of_atoms": 0.66, "formation_energy_eV_per_atom": -2.9, "structure_is_from": "the Materials Project"}, {"formula": "MnO2", "space_group": "P4_2/mnm", "share_of_atoms": 0.24, "formation_energy_eV_per_atom": -1.836, "structure_is_from": "the Materials Project"}, {"formula": "LaMn7O12", "space_group": "Im-3", "share_of_atoms": 0.1, "formation_energy_eV_per_atom": -2.272, "structure_is_from": "the Materials Project"}], "energy_above_that_mixture_meV_per_atom": -50}, "structure": {"cell": {"a": 7.695, "b": 8.715, "c": 5.744}, "sites": [["La", "4g", 0.1462, 0.3268, 0], ["Mn", "4e", 0, 0, 0.2594], ["Mn", "4h", 0.0886, 0.6485, 0.5], ["O", "4f", 0, 0.5, 0.281], ["O", "4g", 0.1524, 0.0499, 0], ["O", "4h", 0.1507, 0.061, 0.5], ["O", "8i", 0.0942, 0.7946, 0.2524]], "relaxed_in": "r²SCAN+U (U = 1.7 eV on Mn)", "before_relaxation": {"source": "a calculated one from the Materials Project", "space_group": "Pbam", "cell": {"a": 7.75, "b": 8.797, "c": 5.844}, "sites": [["La", "4g", 0.1457, 0.3272, 0], ["Mn", "4e", 0, 0, 0.2583], ["Mn", "4h", 0.09, 0.6487, 0.5], ["O", "4f", 0, 0.5, 0.2789], ["O", "4g", 0.1546, 0.0512, 0], ["O", "4h", 0.1518, 0.0625, 0.5], ["O", "8i", 0.0961, 0.7934, 0.2498]]}}, "notes_on_the_results": {"notes": ["Through its 8 O, La shares edges with 3 La and 6 Mn, and corners with 2 La and 4 Mn. Through its 6 O, Mn1 shares edges with 4 La and 2 Mn, and corners with 4 Mn (Mn–O–Mn 126 to 133°). Through its 5 O, Mn2 shares edges with 2 La and 1 Mn, and corners with 4 La and 4 Mn (Mn–O–Mn 126 to 133°).", "The relaxed crystal is itself among the listed phases, one from the Materials Project, and the Materials Project or the COD lists a sample in its space group.", "Occupations of the d shells' natural orbitals, out of 1 for each spin, with U = 1.7 eV on Mn: Mn1, majority 0.99 × 3, 0.52, 0.49 and minority 0.33, 0.30, 0.13 × 2, 0.11; Mn2, majority 1.00, 0.99 × 2, 0.96, 0.47 and minority 0.26, 0.12, 0.09, 0.08 × 2.", "The electrons with a U may settle in several states, and this is the lowest that a search found in this cell."]}, "run_times": {"relaxation_and_ground_state": ["The learned potential PET-OMat, first guess at the structure, which DFT may not use (32 atoms): 9 s on 4 vCPUs (AMD EPYC).", "r²SCAN+U single point, 9 runs (32 atoms, spin-polarised): from 22 s to 42 s (both of those: 24 k-points, light settings) on 4 vCPUs (AMD EPYC), summing to 5.1 min.", "r²SCAN+U single point, 45 runs (spin-polarised): from 9 s (32 atoms, 24 k-points, light settings) to 77 s (64 atoms, 60 k-points) on 16 vCPUs (AMD EPYC), summing to 13 min.", "r²SCAN+U search for the lowest filling of the orbitals, 2 runs (spin-polarised, light settings): 51 s (32 atoms, 8 k-points) and 66 s (64 atoms, 6 k-points) on 4 vCPUs (AMD EPYC).", "r²SCAN+U relaxation, 4 runs (spin-polarised): from 21 s (32 atoms, 24 k-points, 5 steps) to 51 s (64 atoms, 12 k-points, 5 steps) on 16 vCPUs (AMD EPYC), summing to 2.2 min.", "r²SCAN+U single point with band energies, 2 runs (64 atoms, 60 k-points, spin-polarised): 1.8 min (bands at 17 k-points) and 2.9 min (bands at 34 k-points) on 16 vCPUs (AMD EPYC).", "Together these used 5.8 vCPU-hours."]}}